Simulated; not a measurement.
{"formula": "CaNiPt", "space_group": "Imma", "property": "surface energy and work function", "of": {"face": "(1 0 1)", "termination": "half a plane of Ni, with Ca at 0.51 Å beneath it as cut"}, "method": {"name": "r²SCAN on a slab", "program": "dft", "known_error": "In our r²SCAN tests, work functions were 0.2 eV too low on average and up to 0.7 (37 faces of 16 crystals), and five elements' mean surface energies within 21% of measurement; compounds' are untested."}, "notes": ["The slab has no spin, so any moment that Ni would take up at the face is left out.", "The surface stress is rough: in our test on one face of a metal, it went from 0.8 to 1.9 N/m with the mesh and the thickness.", "The cut leaves half of one plane on each side, and a face that ends in a whole plane can have very different values.", "The cut breaks 20.7 Ca–Ni (2.99 to 3.14 Å), 16.6 Ca–Pt (3.02 Å), 12.4 Ca–Ca (3.16 to 3.24 Å), 8.3 Ni–Pt (2.60 Å) and 4.1 Ni–Ni (2.54 Å) bonds per nm², for the two new faces together.", "The slab is bare and stoichiometric. A learned potential (PET-OMat) chose its cut and starting positions, from which r²SCAN relaxed it. A reconstruction may have been missed, and no other thickness was tried.", "The values leave out spin–orbit coupling."], "structure": {"cell": {"a": 5.086, "b": 5.436, "c": 7.281}, "sites": [["Ca", "4e", 0, 0.25, 0.6217], ["Ni", "4c", 0.25, 0.25, 0.25], ["Pt", "4a", 0, 0, 0]], "relaxed_in": "r²SCAN", "starting_structure": "a calculated one from the Open Quantum Materials Database", "slab": {"atoms": 48, "thickness_A": 16.7, "surface_cell": {"a": 5.21, "b": 9.29, "gamma": 92.9}}}, "values": {"surface_energy_J_per_m2": 1.37, "work_function_eV": 2.76, "tensile_surface_stress_averaged_over_directions_N_per_m": 2.5, "outer_atoms_move_out_from_slab_middle_A": {"Ni": -0.24}}, "ground_state": {"method": "r²SCAN", "program": "dft", "energy_above_hull_meV_per_atom": 0, "magnetic_order": "none"}, "notes_on_the_results": {"notes": ["Another cut of this face gives 1.4 J/m², as the mean of its two sides."]}, "run_times": {"this_property": ["The learned potential PET-OMat, first guess at the structure, which DFT may not use (6 atoms): 15 s on 4 vCPUs (Intel Xeon).", "The learned potential PET-OMat, screening and relaxations of candidate slabs, 3 runs (at most 112 atoms): from 47 s (1 face) to 2.3 min (12 faces) on 16 vCPUs (AMD EPYC), summing to 3.9 min.", "r²SCAN relaxation in a fixed cell, 7 runs (cell with vacuum, 4 steps): from 37 s (24 atoms, 49 k-points) to 2.9 min (48 atoms, 28 k-points) on 16 vCPUs, summing to 13 min.", "r²SCAN single point, 12 runs: from 28 s (12 atoms, 1,188 k-points) to 3.4 min (48 atoms, 66 k-points, cell with vacuum) on 16 vCPUs, summing to 15 min.", "r²SCAN single point, 2 runs (6 atoms): 61 s (1,936 k-points) and 97 s (1,815 k-points) on 4 vCPUs (Intel Xeon).", "Together these used 8.8 vCPU-hours.", "These runs were for 7 cuts of its faces together."]}}